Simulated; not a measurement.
{"formula": "K2Ga2O(BO3)2", "space_group": "P321", "property": "Pockels effect", "method": {"name": "r²SCAN perturbation theory for χ⁽²⁾, the Raman tensors, the Born charges and the vibrations at Γ, in a clamped cell at 0 K and at low optical frequency", "program": "The DFT code, with our own scripts for combining those by Veithen, Gonze and Ghosez's formula", "known_error": "The error of these figures isn't known, since our tests against measurement counted no such run."}, "notes": ["A direction in square brackets is a lattice vector's.", "The remaining notes are on the crystal's structure and ground state.", "The gap in r²SCAN is typically 20 to 30% too narrow, by our tests."], "caution": "Some of these results are doubtful; see the notes after them.", "structure": {"cell": {"a": 8.569, "c": 8.721}, "sites": [["K", "3e", 0.3518, 0, 0], ["K", "3f", 0.3208, 0, 0.5], ["Ga", "2c", 0, 0, 0.2054], ["Ga", "2d", "1/3", "2/3", 0.2723], ["Ga", "2d", "1/3", "2/3", 0.6849], ["B", "6g", -0.0002, 0.6647, 0.7571], ["O", "1a", 0, 0, 0], ["O", "2d", "1/3", "2/3", 0.4785], ["O", "6g", 0.0741, 0.8446, 0.7229], ["O", "6g", 0.1022, 0.5824, 0.7531], ["O", "6g", 0.1792, 0.7425, 0.2029]], "relaxed_in": "r²SCAN", "starting_structure": "a measured one from the Crystallography Open Database"}, "values": {"largest_r_pm_per_V": null, "largest_n3r_pm_per_V": null, "largest_n3r_over_the_permittivity_along_the_field_pm_per_V": null}, "ground_state": {"method": "r²SCAN", "program": "dft", "energy_above_hull_meV_per_atom": 0, "magnetic_order": "none"}, "notes_on_the_results": {"notes": ["This run failed a check, so its figures are only in these notes, as calculated, and aren't given as values. The polar vibrations' springs are so weak, above all that of the one at 21 cm⁻¹, that an error of 0.06 eV/Å² in the force constants could change the result by more than a quarter. That vibration's kinetic energy is 71% O and 15% K.", "The electrons' response keeps r²SCAN's own gap, which is about 4.5 eV on its k-mesh, though a mesh can miss the band edges. The cell is clamped, as above its acoustic resonances, so the part that a piezoelectric strain adds is left out.", "r in pm/V, with its electrons' and its ions' parts in brackets, and x along a and z along c: r₁₁ = +0.87 (+0.32, +0.55), r₄₁ = −0.12 (0.00, −0.12), and symmetry gives the rest.", "The largest coefficient for any polarisation of the light and direction of the field is 0.89 pm/V, for light polarised at θ = 82° from z and φ = −30° from x, and a field along [110]. The clamped permittivity along that field is 7.73.", "Of that coefficient, taken as positive, the electrons give +0.31 pm/V and the ions +0.58. The ions' largest parts come from the vibrations at 21 cm⁻¹ (+0.22 pm/V, with its kinetic energy 71% on O and 15% on K), 240 cm⁻¹ (+0.13 pm/V, with 82% on O and 15% on Ga) and 226 cm⁻¹ (+0.11 pm/V, with 73% on O and 18% on Ga). With the force constants stiffer by an assumed error of 0.06 eV/Å², the largest r would be about 0.72 pm/V. With them as much softer, it could change far more.", "The electrons' refractive index n at low frequency is 1.615 for light polarised across c and 1.541 along it. A field E changes the refractive index n by −n³rE/2.", "The product n³r reaches 3.74 pm/V, for about the same light and field as r.", "The ratio of n³r to the clamped permittivity along the field reaches 0.48 pm/V, for about the same light and field as r."]}, "run_times": {"this_property": ["r²SCAN DFPT Raman tensors and χ⁽²⁾ with their ground state (39 atoms, 2×2×2 k-mesh, 3×3×3 k-mesh for the density and further k-points of its own for the field's response): 5.9 min on 16 vCPUs (Intel Xeon).", "r²SCAN DFPT Γ-point phonons, permittivity and Born charges with their ground state (39 atoms, 18 k-points, further k-points of its own for the field's response): 6.6 min on 16 vCPUs (Intel Xeon).", "Together these used 3.3 vCPU-hours."]}}